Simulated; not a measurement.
{"property": "segregation of a dopant, solute or vacancy to a planar fault", "host": "Ru", "host_structure": "hcp", "fault": "I2 stacking fault on (0 0 0 1)", "guest": "Zn on a site of Ru", "series": ["Guests on sites of Ru at the I2 stacking fault on (0 0 0 1) in hcp Ru"], "definition": "A segregation energy is that of the cell with the guest at a site, less that with it at the reference, 11.8 Å from the fault's middle. A negative one means that the fault binds the guest.", "method": "r²SCAN, with plane waves and PAW, in a fixed periodic cell of 144 sites, in which the faults lie 26 Å apart and the guest 9.4 Å from its images. The learned potential PET-MAD, which knows no charge, relaxed 15 starts, with the guest or its neighbours pushed off each site. r²SCAN relaxed every atom, from each ideal site, keeping each start's symmetry. The plane waves faded out smoothly about a cutoff of 450 eV, with Gaussian smearing of 0.2 eV, and energies are taken to zero width. It was relaxed on 4×4×1 k-points, and its energy is on 7×7×2. The DFT code's search for lower electronic states ran on each final structure, on the coarser mesh, and included magnetic ones. PBEsol and RPBE repeated the main sites as single points on r²SCAN's structures, at 360 and 360 eV. The structures were scaled by 0.996 for PBEsol and 1.011 for RPBE, which brings the pure host to that functional's own volume. There is no spin–orbit coupling, and no vibration or temperature. Neighbours are listed out to 3.22 Å, or to 1.22 times the nearest one's distance if that is more.", "known_errors": "No segregation energy has been checked directly. The changes that they imply in an intrinsic fault's energy missed their check against four measured alloys of Cu and Ag, with 5 to 10% of solute: all fell, as measured, but the median error was 75% (8 mJ/m²), and the three of Cu fell too far. Wider or longer cells, or denser k-meshes, moved the energies of ten substitutional solutes in nonmagnetic elemental metals by 0.005 eV (5%) on average, and at most by 0.02. Larger cells weren't tried in compounds. A search with three times the starts and no symmetry changed one of 13 cases drawn at random, none of them an interstitial, by over 0.01 eV. That was Ni in TiN, by 0.06, which can leave its site in several directions. A metal's expansion is an estimate, corrected by the finer mesh's stress and a guessed stiffness, and can differ by 0.05 Å from its relaxed structure's.", "doubts": ["Some of these results are doubtful; see the notes after them."], "segregation_energy_on_the_site_nearest_the_fault's_middle_eV": {"r2SCAN": -0.462, "PBEsol": -0.449, "RPBE": -0.445}, "sites": [{"height_ang": -1.11, "segregation_energy_eV": {"r2SCAN": -0.462, "PBEsol": -0.449, "RPBE": -0.445}, "r2SCAN": {"without_the_guest": {"stacking": "cubic", "neighbours_ang": "3 Ru at 2.643, 6 Ru at 2.704, 3 Ru at 2.720", "bader_charge_e": -0.01}, "neighbours_ang": "5 Ru at 2.707, 1 Ru at 2.717, 4 Ru at 2.757, 2 Ru at 2.763", "move_off_the_site_ang": 0.07, "bader_charge_e": 0.31, "segregation_on_the_coarser_mesh_eV": -0.434}}, {"height_ang": -3.25, "segregation_energy_eV": {"r2SCAN": -0.1, "PBEsol": -0.095, "RPBE": -0.095}, "r2SCAN": {"without_the_guest": {"stacking": "hexagonal", "neighbours_ang": "3 Ru at 2.627, 3 Ru at 2.643, 6 Ru at 2.704", "bader_charge_e": 0.01}, "neighbours_ang": "1 Ru at 2.681, 5 Ru at 2.688, 6 Ru at 2.713", "move_off_the_site_ang": 0.05, "bader_charge_e": 0.32, "segregation_on_the_coarser_mesh_eV": -0.107}}, {"height_ang": -5.36, "segregation_energy_eV": {"r2SCAN": 0.068}, "r2SCAN": {"without_the_guest": {"stacking": "hexagonal", "neighbours_ang": "3 Ru at 2.627, 3 Ru at 2.648, 6 Ru at 2.704", "bader_charge_e": 0.0}, "neighbours_ang": "3 Ru at 2.660, 3 Ru at 2.665, 6 Ru at 2.719", "move_off_the_site_ang": 0.03, "bader_charge_e": 0.32, "segregation_on_the_coarser_mesh_eV": 0.054}}, {"height_ang": -9.63, "segregation_energy_eV": {"r2SCAN": -0.038}, "r2SCAN": {"without_the_guest": {"stacking": "hexagonal", "neighbours_ang": "6 Ru at 2.643, 6 Ru at 2.704", "bader_charge_e": 0.0}, "neighbours_ang": "6 Ru at 2.671, 6 Ru at 2.720", "move_off_the_site_ang": 0.0, "bader_charge_e": 0.32, "segregation_on_the_coarser_mesh_eV": -0.04}}, {"height_ang": -11.76, "role": "the reference", "stands_at_eV": 0.0, "r2SCAN": {"without_the_guest": {"stacking": "hexagonal", "neighbours_ang": "6 Ru at 2.641, 6 Ru at 2.704", "bader_charge_e": 0.0}, "neighbours_ang": "6 Ru at 2.669, 6 Ru at 2.719", "move_off_the_site_ang": 0.0, "bader_charge_e": 0.32}}], "change_in_the_fault's_energy_for_each_percent_of_those_sites_mJ_per_m2": {"about": "It's an estimate for dilute guests spread at random, with no segregation. One part sums the energies on the 6 atomic planes of Ru nearest the fault, and is uncertain by about 5.8, from the reference alone. The other is from the fault's own stress, as each per cent changes the lattice by +0.009%, taken as alike along all axes.", "r2SCAN": -24.7, "its_parts": {"from_the_sites": -25.0}}, "relaxation_volume_at_the_reference_from_the_cell's_pressure_r2SCAN_ang3": 0.4, "clean_fault_r2SCAN": {"energy_mJ_per_m2": 661, "expansion_along_the_normal_ang": 0.08, "volume_for_each_site_ang3": 13.54}, "perfect_crystal_r2SCAN": {"space_group": "P6_3/mmc (194)", "unstrained_cell_to_which_the_indices_refer": {"a_ang": 2.704, "b_ang": 2.704, "c_ang": 4.263, "alpha": 90.0, "beta": 90.0, "gamma": 120.0}, "bulk_modulus_at_fixed_shape_and_sites_GPa": 338}, "structures_r2SCAN": {"about": "The atoms are those nearest the guest, in Å from it, with z along the fault's normal.", "cell_ang": [[8.113, -4.684, 0.0], [0.0, 9.368, 0.0], [-1.352, -0.781, 25.654]], "at_a_height_of_-1.11_ang": ["Zn 0.000 0.000 0.000", "Ru -1.341 -0.774 -2.217", "Ru 0.006 1.558 -2.214", "Ru 1.352 -0.773 -2.214", "Ru 0.012 -1.598 2.185", "Ru -1.378 0.809 2.185", "Ru 1.401 0.809 2.183", "Ru 1.364 2.392 -0.063", "Ru 2.754 -0.015 -0.063", "Ru 1.387 -2.385 -0.064", "Ru -1.372 2.393 -0.064", "Ru -1.393 -2.385 -0.064", "Ru -2.762 -0.014 -0.064", "Ru -2.676 -1.545 2.149", "Ru 2.703 -1.546 2.147", "Ru 0.012 3.114 2.147", "Ru 0.006 -3.107 -2.196", "Ru -2.688 1.559 -2.196", "Ru 2.702 1.560 -2.198", "Ru 0.005 0.003 -4.314", "Ru -1.347 -0.778 4.291", "Ru 0.004 1.563 4.291", "Ru 1.355 -0.778 4.291", "Ru -1.322 -3.882 2.164", "Ru -4.022 0.796 2.164", "Ru 1.350 -3.884 2.163", "Ru -2.689 3.111 2.163", "Ru -0.004 4.680 -0.072", "Ru 4.051 -2.343 -0.072", "Ru 4.054 2.341 -0.073"], "at_the_reference": ["Zn 0.000 0.000 0.000", "Ru 1.352 0.781 2.161", "Ru 1.349 0.779 -2.166", "Ru 0.000 -1.561 2.163", "Ru -1.352 0.781 2.163", "Ru -0.003 -1.562 -2.167", "Ru -1.354 0.778 -2.167", "Ru -1.363 -2.351 -0.003", "Ru -2.717 -0.005 -0.003", "Ru 1.356 2.359 -0.003", "Ru 2.720 -0.005 -0.003", "Ru 1.365 -2.352 -0.003", "Ru -1.354 2.358 -0.003", "Ru 2.701 -1.560 2.123", "Ru 2.696 -1.562 -2.129", "Ru -0.001 3.119 2.123", "Ru -0.005 3.116 -2.129", "Ru -2.702 -1.560 2.122", "Ru -2.705 -1.562 -2.128", "Ru 0.002 0.001 4.250", "Ru -0.003 -0.002 -4.253", "Ru 2.702 3.121 -2.135", "Ru 4.054 0.780 -2.135", "Ru -1.351 -3.905 2.130", "Ru 1.351 -3.906 2.130", "Ru -4.058 0.783 2.130", "Ru -2.707 3.123 2.130", "Ru 1.348 -3.908 -2.135", "Ru -2.710 3.122 -2.135", "Ru 0.001 -4.681 -0.003"]}, "notes_on_the_results": {"doubts": ["The two farthest sites differ by 0.038 eV, or 8% of the largest energy near the fault, so the reference is that uncertain."]}, "run_times": ["r²SCAN relaxation of the perfect crystal, in the DFT code (2 atoms): 19 s on 8 vCPUs (AMD EPYC).", "r²SCAN relaxation of a fault, with single points of it and of the perfect crystal, in the DFT code (12 atoms): 246 s on 16 vCPUs (AMD EPYC).", "a search of a guest's sites and forms on the learned potential PET-MAD (144 atoms): 44 s on 16 vCPUs (Intel Xeon).", "r²SCAN runs of the wide cell without a guest, in the DFT code, 2 runs (144 atoms): 161 to 395 s each on 16 vCPUs (AMD EPYC).", "r²SCAN relaxation and single point of a guest at one site, in the DFT code, 5 runs (144 atoms): 1,948 to 2,483 s each on 16 vCPUs (AMD EPYC).", "PBEsol search for the perfect crystal's volume, in the DFT code (2 atoms): 7 s on 8 vCPUs (AMD EPYC).", "PBEsol single points on r²SCAN's structures, in the DFT code, 3 runs (144 atoms): 683 to 710 s each on 16 vCPUs (AMD EPYC).", "RPBE search for the perfect crystal's volume, in the DFT code (2 atoms): 9 s on 8 vCPUs (AMD EPYC).", "RPBE single points on r²SCAN's structures, in the DFT code, 3 runs (144 atoms): 708 to 793 s each on 16 vCPUs (AMD EPYC)."]}